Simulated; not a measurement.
{"formula": "Fr2NiMnF6", "space_group": "R3m", "property": "electric field gradients and quadrupole couplings", "method": {"name": "r²SCAN+U (U = 2.4 eV on Ni and 1.7 eV on Mn)", "program": "our DFT code", "known_error": "In our tests on 74 crystals, none a known magnet or with a U, 83 quadrupole couplings lay typically 10% from the measured ones, but small ones can be far off, and in four salts with nearly degenerate d orbitals Fe's Mössbauer splittings were mostly 1.6 to 3 times too large."}, "notes": ["The gradients are for atoms at rest. Vzz is the tensor's principal value of largest size. A coupling is the size of eQVzz/h, for the isotope's tabulated quadrupole moment Q (Stone, IAEA, INDC(NDS)-0833, 2021). A site's number counts its element's sites in the structure's order.", "The gradients are those of the magnetic state, whose order, uneven filling of the orbitals or slight distortion can give a site a gradient or an asymmetry that the structure's symmetry forbids. Where it makes a site's atoms differ, the largest is given. An NQR line leaves out the hyperfine field of that order, which would split it.", "The values leave out spin–orbit coupling.", "The remaining notes are on the crystal's structure and ground state.", "Nearly all the compounds of Fr from which the hull is built are copies of like elements' compounds, so a missing competing phase is likelier than usual.", "In our tests on five chlorides and bromides, the gap in r²SCAN with a U was up to 1.5 eV too narrow. We have tested no fluoride, whose gap may be several eV too narrow.", "r²SCAN+U can choose the wrong magnetic order, or give one to a crystal that really has none."], "caution": "Some of these results are doubtful; see the notes after them.", "values": {"sites": {"Fr1": {"Vzz_1e21_V_per_m2": 7.4, "asymmetry": 0.0}, "Fr2": {"Vzz_1e21_V_per_m2": 8.3, "asymmetry": 0.0}, "Fr3": {"Vzz_1e21_V_per_m2": 6.57, "asymmetry": 0.0}, "Fr4": {"Vzz_1e21_V_per_m2": -1.02, "asymmetry": 0.0}, "Ni1": {"Vzz_1e21_V_per_m2": -0.081, "asymmetry": 0.0, "isotope": "61Ni", "quadrupole_coupling_size_MHz": 0.319, "highest_NQR_line_MHz": 0.16}, "Ni2": {"Vzz_1e21_V_per_m2": -0.137, "asymmetry": 0.0, "isotope": "61Ni", "quadrupole_coupling_size_MHz": 0.538, "highest_NQR_line_MHz": 0.269}, "Mn1": {"Vzz_1e21_V_per_m2": 1.36, "asymmetry": 0.0, "Vzz_axis": "along c", "isotope": "55Mn", "quadrupole_coupling_size_MHz": 10.8, "highest_NQR_line_MHz": 3.25}, "Mn2": {"Vzz_1e21_V_per_m2": -0.43, "asymmetry": 0.0, "Vzz_axis": "along c", "isotope": "55Mn", "quadrupole_coupling_size_MHz": 3.43, "highest_NQR_line_MHz": 1.03}, "F1": {"Vzz_1e21_V_per_m2": -6.06, "asymmetry": 0.26}, "F2": {"Vzz_1e21_V_per_m2": 7.55, "asymmetry": 0.03}, "F3": {"Vzz_1e21_V_per_m2": 9.85, "asymmetry": 0.02}, "F4": {"Vzz_1e21_V_per_m2": -4.86, "asymmetry": 0.79}}}, "structure": {"cell": {"a": 6.302, "c": 30.125}, "sites": [["Fr", "3a", 0, 0, 0], ["Fr", "3a", 0, 0, 0.1535], ["Fr", "3a", 0, 0, 0.4139], ["Fr", "3a", 0, 0, 0.57], ["Ni", "3a", 0, 0, 0.6927], ["Ni", "3a", 0, 0, 0.7836], ["Mn", "3a", 0, 0, 0.2862], ["Mn", "3a", 0, 0, 0.878], ["F", "9b", 0.1378, 0.8622, 0.739], ["F", "9b", 0.1699, 0.8301, 0.9121], ["F", "9b", 0.1713, 0.8287, 0.3246], ["F", "9b", 0.1929, 0.8071, 0.4933]], "relaxed_in": "r²SCAN+U (U = 2.4 eV on Ni and 1.7 eV on Mn)", "starting_structure": "a guess, made by putting other elements into another crystal's structure, with its cell estimated from like compounds, by learned potentials and a fit to DFT's volumes"}, "ground_state": {"method": "r²SCAN+U", "program": "our DFT code", "energy_above_hull_meV_per_atom": 0, "magnetic_order": "ferrimagnetic"}, "notes_on_the_results": {"notes": ["By Löwdin's projections, Mn1's d orbitals hold 5.18 electrons, and dxy + dx²−y² − (dxz + dyz)/2 − dz² is +0.01, with z along the axis of Vzz; Mn2's d orbitals hold 5.20 electrons, and dxy + dx²−y² − (dxz + dyz)/2 − dz² is −0.01, with z along the axis of Vzz. These counts move charge from anions to cations, so they compare only between sites with like neighbours, and to about 0.03 electron. A positive imbalance makes Vzz more positive, but uneven p orbitals, which aren't counted, often outweigh it.", "The gradient at Ni1 and Ni2 is less sure than the known error says. In our repeats of gradients over 0.3 × 10²¹ V/m² that passed our other checks, our DFT code's and VASP's sizes differed by over a quarter at 17 of 48 sites of Ni and 12 of 44 of Ir, against 4% of all others.", "We haven't compared a gradient at Fr1, Fr2, Fr3 and Fr4 with measurement, so the known error doesn't cover it."]}, "run_times": {"this_property": ["Our DFT code, r²SCAN+U single point with electric field gradients (20 atoms, 196 k-points, spin-polarised): 93 s on 16 vCPUs (Intel Xeon).", "Our DFT code, r²SCAN+U single point (20 atoms, 196 k-points, spin-polarised): 88 s on 16 vCPUs (Intel Xeon).", "Together these used 48 vCPU-minutes."]}}